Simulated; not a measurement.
{"formula": "La2Rh3AuGe4", "space_group": "P-4m2", "property": "band gap", "method": {"name": "HSE06, without phonons or spin–orbit coupling", "program": "dft", "known_error": "In our tests HSE06 closed several narrow gaps, of up to 0.3 eV, and an optical one of 0.75 eV. A zero can also be false where the real crystal has a lower symmetry."}, "structure": {"cell": {"a": 4.36, "c": 10.093}, "sites": [["La", "2g", 0, 0.5, 0.2592], ["Rh", "1a", 0, 0, 0], ["Rh", "2g", 0, 0.5, 0.6204], ["Au", "1b", 0.5, 0.5, 0], ["Ge", "1c", 0.5, 0.5, 0.5], ["Ge", "1d", 0, 0, 0.5], ["Ge", "2g", 0, 0.5, 0.8624]], "relaxed_in": "r²SCAN", "starting_structure": "a calculated one from the Alexandria database"}, "values": {"band_gap_eV": 0.0, "band_gap_with_spin_orbit_eV": null}, "ground_state": {"method": "r²SCAN", "program": "dft", "energy_above_hull_meV_per_atom": 57, "band_gap_eV": 0.0, "band_gap_with_spin_orbit_eV": 0.0, "magnetic_order": "none"}, "notes_on_the_results": {"notes": ["HSE06 with spin–orbit coupling wasn't run, since so plain a metal would have no gap with it either."]}, "run_times": {"this_property": ["HSE06 single point with band energies (10 atoms, 72 k-points, bands at 4 k-points): 32 s on 16 vCPUs (AMD EPYC)."]}}